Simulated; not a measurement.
{"formula": "Y3GaO6", "space_group": "Cmc2_1", "property": "Bader charges", "method": {"name": "r²SCAN, with Bader's analysis of the density", "program": "our DFT code", "known_error": "In our tests on over 100 crystals, our DFT code's and VASP's mean charges of an element differed by 0.01 e in the median, and by about 0.3 e at most, in perchlorates, where our DFT code's match a calculation with all the electrons."}, "notes": ["A Bader charge is not an oxidation state: in a salt it's usually smaller, and in an alloy it also counts how the atoms share the space.", "Our own script averages the atoms' charges, and gives any maximum of the density on a bond between two like atoms of a non-metal or metalloid to those atoms.", "The remaining notes are on the crystal's structure and ground state.", "The gap in r²SCAN is typically 20 to 30% too narrow, by our tests."], "structure": {"cell": {"a": 8.845, "b": 11.095, "c": 5.403}, "sites": [["Y", "4a", 0, 0.1023, 0], ["Y", "8b", 0.1933, 0.3946, 0.0467], ["Ga", "4a", 0, 0.3068, 0.5786], ["O", "4a", 0, 0.2849, 0.2421], ["O", "4a", 0, 0.4601, 0.7219], ["O", "8b", 0.1575, 0.2361, 0.7565], ["O", "8b", 0.1604, 0.0167, 0.2742]], "relaxed_in": "r²SCAN", "starting_structure": "a calculated one from the Materials Project"}, "values": {"mean_charges_e": {"Y": 2.24, "Ga": 1.85, "O": -1.43}, "mean_basin_volumes_Å3": {"Y": 12.4, "Ga": 9.3, "O": 14.3}}, "ground_state": {"method": "r²SCAN", "program": "our DFT code", "energy_above_hull_meV_per_atom": 1, "magnetic_order": "none"}, "run_times": {"this_property": ["Our DFT code, r²SCAN single point with Bader charges (20 atoms, 180 k-points): 39 s on 4 vCPUs (AMD EPYC)."]}}